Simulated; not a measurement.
{"formula": "Na2CaP2S6·8H2O", "space_group": "C2/c", "property": "surface energy and band edges", "of": {"face": "(1 0 -1)", "termination": "4 H, with S at 0.37 Å beneath it as cut"}, "method": {"name": "r²SCAN+rVV10 on a slab, with HSE06 for the band edges that are marked so", "program": "dft", "known_error": "In our tests on ten faces, ionisation energies were on average 0.4 eV off in HSE06 and 0.8 in r²SCAN, and up to 1.1 and 1.7 too low (MgO), and seven faces' affinities 0.3 and 0.4 eV off on average, and up to 0.9 and 1.2; the surface energy is untested."}, "notes": ["Layers, chains or molecules can stay where the learned potential left them, with forces under the limit, so the outer atoms' moves are unsure.", "The cut breaks only hydrogen bonds, 11.4 H···S (2.22 to 2.31 Å) per nm², for the two new faces together.", "The slab is bare and stoichiometric. A learned potential (PET-OMat) chose its cut and starting positions, from which r²SCAN+rVV10 relaxed it, with its middle held. A reconstruction may have been missed.", "The remaining notes are on the crystal's structure and ground state.", "The gap in r²SCAN+rVV10 is typically 20 to 30% too narrow, by our tests."], "caution": "Some of these results are doubtful; see the notes after them.", "structure": {"cell": {"a": 14.459, "b": 9.22, "c": 14.057, "beta": 115.59}, "sites": [["Na", "4c", 0.25, 0.25, 0], ["Na", "4e", 0, 0.1712, 0.25], ["Ca", "4e", 0, 0.7468, 0.25], ["H", "8f", 0.0384, 0.3098, 0.9726], ["H", "8f", 0.0535, 0.0218, 0.9197], ["H", "8f", 0.065, 0.0359, 0.6279], ["H", "8f", 0.0838, 0.4404, 0.9403], ["H", "8f", 0.145, 0.5026, 0.7994], ["H", "8f", 0.1375, 0.4378, 0.6971], ["H", "8f", 0.199, 0.0685, 0.8273], ["H", "8f", 0.2173, 0.215, 0.7826], ["P", "8f", 0.1999, 0.2368, 0.5426], ["O", "8f", 0.0074, 0.0422, 0.6469], ["O", "8f", 0.0818, 0.3335, 0.937], ["O", "8f", 0.0952, 0.4597, 0.7338], ["O", "8f", 0.1831, 0.1727, 0.8232], ["S", "8f", 0.0642, 0.326, 0.4471], ["S", "8f", 0.1885, 0.0209, 0.5653], ["S", "8f", 0.2222, 0.1633, 0.316]], "relaxed_in": "r²SCAN+rVV10", "starting_structure": "a measured one from the Crystallography Open Database", "slab": {"atoms": 210, "thickness_A": 18.1, "surface_cell": {"a": 9.22, "b": 15.2, "gamma": 90.0}}}, "values": {"surface_energy_J_per_m2": 0.28, "cleavage_energy_meV_per_A2": 35.4, "ionisation_energy_eV": 5.7, "electron_affinity_eV": 2.01, "ionisation_energy_hse06_eV": 6.14, "electron_affinity_hse06_eV": 1.66, "gap_at_face_eV": 3.69, "tensile_surface_stress_averaged_over_directions_N_per_m": 0.4, "outer_atoms_move_out_from_slab_middle_A": {"H": {"least": -0.59, "greatest": -0.04}}}, "ground_state": {"method": "r²SCAN+rVV10", "program": "dft", "energy_above_hull_meV_per_atom": 12, "magnetic_order": "none"}, "notes_on_the_results": {"notes": ["Relaxing moves H atoms by up to 1.1 Å, so the values are of a face that has rearranged, and may no longer end as it was cut."]}, "run_times": {"this_property": ["The learned potential PET-OMat, first guess at the structure, which DFT may not use (70 atoms): 16 s on 4 vCPUs (AMD EPYC).", "The learned potential PET-OMat, screening and relaxations of candidate slabs, 6 runs: from 9 s (at most 128 atoms) to 15 min (at most 200 atoms, 7 faces) on 16 vCPUs, summing to 39 min.", "r²SCAN+rVV10 relaxation in a fixed cell, 6 runs (cell with vacuum): from 42 s (140 atoms, 4 k-points, 7 steps) to 6.1 min (140 atoms, 4 k-points, 26 steps) on 16 vCPUs, summing to 18 min.", "r²SCAN+rVV10 single point, 12 runs: from 13 s (70 atoms, 24 k-points) to 3.2 min (140 atoms, 12 k-points, cell with vacuum) on 16 vCPUs, summing to 12 min.", "r²SCAN+rVV10 single point with band energies, 5 runs: from 9 s (70 atoms, 15 k-points, bands at 1 k-point) to 3.1 min (210 atoms, 6 k-points, bands at 17 k-points, cell with vacuum) on 16 vCPUs, summing to 8.0 min.", "HSE06 single point with band energies (70 atoms, 9 k-points, bands at 4 k-points): 34 s on 32 vCPUs (Intel Xeon).", "HSE06 single point, 2 runs (140 atoms, cell with vacuum): 70 s (2 k-points) and 6.9 min (4 k-points) on 16 vCPUs.", "Together these used 23 vCPU-hours.", "These runs were for 3 cuts of its faces together."]}}